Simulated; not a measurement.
{"formula": "Mg3ZnTe4", "space_group": "P-43m", "property": "point defect", "of": {"defect": "Mg vacancy"}, "method": {"name": "HSE06 supercell at one k-point, with the atoms held where r²SCAN+rVV10 left them after a search in PBEsol, and corrected for its size", "program": "VASP 6.6.1, with our DFT code for the band gap and the permittivities, and pydefect 0.10.1 for the correction", "known_error": "This sort of defect wasn't checked systematically, but donors' levels deeper than 0.1 eV were 0.3 eV from measured ones on average, and anion vacancies' 0.5 eV; it binds localised holes less deeply than our study in r²SCAN, by up to 2 eV in the widest gaps."}, "notes": ["Charges from +4 to −2 were calculated, in a supercell of 48 atoms whose images lie 11.0 Å apart. There, at one mean-value k-point, away from Γ, VASP relaxed 39 defect structures with PBEsol, and then, with r²SCAN+rVV10, the best at each charge that the defect held. A relaxation stops, often at its first step in the second functional, once it is predicted to gain under 4 meV more in the first or 8 meV in the second, and that gain is counted. One that runs out of steps may have up to 50 meV left. The size correction (after Kumagai and Oba) uses a static permittivity of 8.0.", "The remaining notes are on the crystal's structure and ground state.", "The gap in r²SCAN+rVV10 is typically 20 to 30% too narrow, by our tests.", "With spin–orbit coupling a gap in r²SCAN+rVV10 is usually too narrow, so it needn't be nearer the real one than the gap without."], "caution": "Some of these results are doubtful; see the notes after them.", "values": {"host_band_gap_eV": 2.82, "stable_charges": [3, 2, 0, -2], "further_charges_may_be_stable": true, "transition_levels": [{"charges": "+3/+2", "above_valence_band_eV": 0.03, "below_conduction_band_eV": 2.79}, {"charges": "+2/0", "above_valence_band_eV": 0.48, "below_conduction_band_eV": 2.33}, {"charges": "0/-2", "above_valence_band_eV": 1.1, "below_conduction_band_eV": 1.72}]}, "structure": {"cell": {"a": 6.352}, "sites": [["Mg", "3c", 0, 0.5, 0.5], ["Zn", "1a", 0, 0, 0], ["Te", "4e", 0.2421, 0.2421, 0.2421]], "relaxed_in": "r²SCAN+rVV10", "starting_structure": "a calculated one from the Alexandria database"}, "ground_state": {"method": "r²SCAN+rVV10", "program": "our DFT code", "energy_above_hull_meV_per_atom": 15, "magnetic_order": "none"}, "notes_on_the_results": {"notes": ["VASP then ran HSE06 on six of the defect's structures and on the perfect cell, with the atoms held. Those are the states that were stable in r²SCAN or might become so. The valence-band top is the perfect cell's highest level, moved by r²SCAN's step from its k-point to the true top, and the gap of 2.8 eV is HSE06's by our DFT code. These values leave out spin–orbit coupling, which narrows the ground state's gap by 0.26 eV.", "A hybrid can put a charge's structures and spins in another order than r²SCAN+rVV10 does, and tends to favour bonds between anions. So any other one that r²SCAN+rVV10 had relaxed was to be repeated too, if by r²SCAN+rVV10's differences of energy it would come within 0.2 eV of being stable in HSE06, within 0.5 eV at a charge that HSE06 hadn't yet run, or within 0.8 eV where it has more such bonds than r²SCAN+rVV10's choice. That added three runs, at a charge of +4, +2 and 0. For the charge of +2, a state with one more such bond lies 0.07 eV below the first one that HSE06 ran, and takes its place. r²SCAN+rVV10 had put it about as low as its own choice. Two further states at a charge of +1 were left out, since r²SCAN+rVV10 holds their carriers only loosely. One of them may be stable all the same.", "As the Fermi level rises through the gap, the defect's charge goes from +3 to +2, then 0, then −2. (+3/+2) lies 0.03 eV above the valence-band top and 2.79 eV below the conduction-band bottom. (+2/0) lies 0.48 eV above the valence-band top and 2.33 eV below the conduction-band bottom. It takes more than one electron at once, and there the charge +1 lies at most 0.48 eV higher (which is what a free hole adds to the charge of 0), so the size of any negative U isn't known. (0/−2) lies 1.10 eV above the valence-band top and 1.72 eV below the conduction-band bottom. It takes more than one electron at once, but there the charge −1 lies 0.02 eV higher, so near that a negative U isn't shown.", "Counting from the valence-band top, the study from r²SCAN+rVV10's energies, in the same gap, has (+3/+2) at 0.10 eV; (+2/0) at 0.39 eV; (0/−1) unsettled at 0.55 eV; (−1/−2) at 1.42 eV. That study's energy at a charge of −1 isn't plain r²SCAN's, whose self-interaction tends to spread a carrier. The trapped hole's energy is taken from its orbital, as calculated in the same structure without that carrier.", "At a charge of −2, its 4 nearest Te (at first 2.78 Å away) move about 0.2 Å inwards. At a charge of 0, its 4 nearest Te (at first 2.78 Å away) move by 0.2 to 0.7 Å inwards, and two Te have formed a bond of 2.83 Å. At a charge of +2, one Te atom nearby moves 3.4 Å, into the empty site, and then has 3 Te at 2.90 to 3.01 Å. At a charge of +3, with one unpaired electron and 88% of the atoms' spin on four Te, one Te atom nearby moves 2.9 Å, into the empty site, and then has 3 Te at 2.87 to 2.96 Å.", "With self-interaction taken out, the study in r²SCAN traps a hole 1.42 eV from the valence-band top, at a charge of −1. Methods can differ by half an eV or more on such a carrier, even on one structure.", "At a charge of +1 and 0 at least one starting structure didn't settle, or rearranged the whole cell, and is left out. At a charge of 0 or above, the vacancy's holes can bond the anions around it in many ways. So further starting structures brought those anions together, or moved one towards the empty site. The most promising new structures, if any, were also relaxed in r²SCAN+rVV10, and count where it finds them clearly lower. A still lower one isn't ruled out. That near the valence-band top, and at so high a charge, (+3/+2) may not lie in the gap at all, given the error of the correction for the cell's size.", "At a charge of +2 and +3 it has in effect become Te on Mg's site beside a vacancy of Te. No barrier to that change was calculated, so a plain vacancy may persist, with other levels. Only the nearest neighbours are listed, so longer bonds may be left out.", "HSE06 often makes so wide a gap too narrow, by a few tenths of an eV or, in the widest, by over 2 eV, so levels may lie further from one edge or both than is given, and one just inside the true gap may be missed."]}, "run_times": {"this_property": ["Our DFT code, r²SCAN single point, 2 runs (8 atoms): 8 s (32 k-points) and 9 s (256 k-points) on 4 vCPUs.", "Our DFT code, r²SCAN single point with band energies, 3 runs (8 atoms): from 8 s (32 k-points, bands at 19 k-points) to 8 s (5×5×5 k-mesh, bands at 4 k-points) on 4 vCPUs, summing to 24 s.", "Our DFT code, HSE06 single point (8 atoms, 32 k-points): 19 s on 16 vCPUs (AMD EPYC).", "Our DFT code, r²SCAN DFPT Γ-point phonons, permittivity and Born charges with their ground state (8 atoms, 54 k-points, further k-points of its own for the field's response): 71 s on 4 vCPUs (AMD EPYC).", "pydefect, finite-size charge corrections, 52 runs: 1 to 4 s each on 4 vCPUs, summing to 1.9 min.", "Its runs, timed or not, include those on the perfect crystal, and the semilocal search for the defect's structures."]}}